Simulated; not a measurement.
{"formula": "Cu2AuF8", "space_group": "P-1", "property": "lattice thermal conductivity", "of": {"temperature_K": 600}, "method": {"name": "the phonons' Boltzmann equation with three-phonon, four-phonon and isotope scattering but none by electrons or spins, and wave-like tunnelling between branches, on forces from r²SCAN+rVV10", "program": "The DFT code, phono3py 4.13 and FourPhonon 1.3, with our own scripts for the force constants", "known_error": "In our tests near 300 K, some in PBEsol, crystals that were too anharmonic for this method or had imaginary modes came out at 0.3 to 4 times the measured value."}, "notes": ["The crystal is taken as perfectly ordered, and any mixing of its elements on one kind of site, as in a solid solution, would usually lower the conductivity, and greatly if their masses differ widely.", "An element's sites are numbered in the order in which the structure lists them.", "The supercells' electrons are smeared by 0.2 eV, which weakens any anomaly that comes from the Fermi surface.", "Wavevectors q are in the reciprocal axes of the conventional cell.", "The values leave out spin–orbit coupling.", "The remaining notes are on the crystal's structure and ground state.", "Without a U, r²SCAN+rVV10 can turn an insulating oxide or halide with moments into a metal.", "r²SCAN+rVV10 can give a metal moments that are too large, or that the real one lacks, and can choose the wrong order."], "caution": "Some of these results are doubtful; see the notes after them.", "values": {"conductivity_W_per_m_K": null}, "structure": {"cell": {"a": 5.014, "b": 5.274, "c": 5.7, "alpha": 84.1, "beta": 89.73, "gamma": 70.09}, "sites": [["Cu", "2i", 0.2457, 0.4985, 0.6286], ["Au", "1a", 0, 0, 0], ["F", "2i", 0.1381, 0.284, 0.4166], ["F", "2i", 0.1792, 0.2683, 0.9069], ["F", "2i", 0.306, 0.7362, 0.8483], ["F", "2i", 0.3664, 0.7029, 0.3596]], "relaxed_in": "r²SCAN+rVV10", "starting_structure": "a calculated one from the Alexandria database"}, "ground_state": {"method": "r²SCAN+rVV10", "program": "dft", "energy_above_hull_meV_per_atom": 33, "magnetic_order": "antiferromagnetic", "kind_of_order_is_decided_in_this_method": false}, "notes_on_the_results": {"notes": ["The conductivity isn't settled, since at 600 K the calculated widths of its phonons are on average 9.2% of their frequencies, and we trust this perturbation theory only up to 8%. The fitted force constants give no imaginary phonon.", "The solution itself came to 1.56 W/(m K), as a mean over directions. That and the figures below may be far off, and count as no values. In our tests, crystals that were too anharmonic mostly came out at 0.4 to 0.9 times their measured conductivities, but CuI at 4 times. The force constants were fitted to the forces in 70 randomly displaced supercells, without the long-range forces of Born charges, which need a gap.", "By direction, the solution came to 1.71 W/(m K) along a, 1.74 along b and 1.42 along c, and its principal values are 1.09, 1.72 and 1.89. The lowest lies 41° from the normal to a and b.", "The forces are those of the antiferromagnetic state that was calculated, at 0 K. Heat that the spins carry is left out, and so is their scattering of phonons. That scattering would lower the lattice's part, above all where the spins are disordered. In r²SCAN+rVV10 the crystal has no gap, or one of under 0.1 eV. Heat that electrons carry, which is most of a good metal's, is left out, and so is their scattering of phonons. In our test, InAs, InSb and black phosphorus, whose calculated gaps are under 0.1 eV, came within 13% of their measured conductivities. Cu, TiC and θ-TaN came within 15% of the lattice's part in published calculations that have that scattering, but W was 4 times as high. Al was about 2 to 3.5 times as high as published even without it. TiN, HfN, TaC and NbC, which were checked for their high values, were 4 to 9 times as high as published lattice parts.", "The heat capacity is 3.09 MJ/(m³ K). In displacements as large as classical thermal motion's, the cubic forces are 29% of the harmonic ones. The strongest bonds set that figure, which says little of a loosely held atom. Over all the modes, most of which carry little heat, the phonons' widths are on average 9.2% of their frequencies. Four-phonon collisions make 19% of the scattering of those that carry the heat.", "Half of the heat is carried by phonons below 43 cm⁻¹, and nine tenths below 158, in a spectrum that reaches 558. Half is carried by free paths of over 6.3 nm, in modes that hold 1.4% of the heat capacity. Half is carried by phonons that are faster than 1.9 km/s, and half by those that live longer than 3.2 ps. These medians follow whichever modes still carry the heat, so more scattering can raise them.", "By frequency, in steps of 25 cm⁻¹ from zero, the shares of the heat are 22, 36, 18, 7, 4, 2, 3, 2 and 2%, with 4% above 225. By branch, counted from the lowest at each wavevector, the first 6 carry 23, 29, 24, 4, 3 and 2%, and the other 27 together 15%.", "These are the 8 modes with the largest shares of the heat on this mesh of 891 wavevectors, each with its number of equivalent wavevectors, its frequency, speed and lifetime, and their joint share: branch 3 at q = (1/11, 0, 0), ×2, 23 cm⁻¹, 3.7 km/s, 20 ps, 2.6%; branch 3 at q = (0, 1/9, 0), ×2, 27 cm⁻¹, 3.6 km/s, 15 ps, 2.2%; branch 2 at q = (1/11, 1/9, 0), ×2, 16 cm⁻¹, 2.5 km/s, 23 ps, 1.6%; branch 1 at q = (1/11, 0, 0), ×2, 9 cm⁻¹, 2.4 km/s, 28 ps, 1.6%; branch 3 at q = (0, 0, 1/9), ×2, 21 cm⁻¹, 3.3 km/s, 12 ps, 1.3%; branch 3 at q = (1/11, 1/9, 0), ×2, 29 cm⁻¹, 3.7 km/s, 8.7 ps, 1.3%; branch 2 at q = (1/11, 0, 0), ×2, 14 cm⁻¹, 2.3 km/s, 21 ps, 1.1%; branch 3 at q = (0, 1/9, 1/9), ×2, 35 cm⁻¹, 3.6 km/s, 8.1 ps, 1.1%. The modes nearest Γ also stand for the longer waves that the mesh misses, so their shares, and those of the lowest frequencies, depend on the mesh. The four-phonon rates are sampled at random, so the lifetime and share of a mode that is scattered mostly that way can be far off.", "It would be 18% higher without four-phonon scattering, the same with one isotope of each element, and the same by relaxation times, which treat every collision as resisting the flow. Tunnelling between modes gives 28% of it, or 0.44 W/(m K), which is left out of the shares of the heat above. Our own correction for the longest sound waves, which phono3py's mesh samples poorly, gives 8% of the conductivity. In grains of 100 nm, whose walls scatter every phonon, it is 1.42 W/(m K), or 91% as much. That includes 0.44 W/(m K) of tunnelling, which was calculated again with the walls' scattering added to the modes' widths. Of the heat in those grains, tunnelling aside, half is carried below 47 cm⁻¹ and nine tenths below 166, and the lowest three branches carry 74%. With tunnelling, the conductivity within such a grain is 1.57 W/(m K) along a, 1.57 along b and 1.30 along c. Tunnelling isn't calculated again for the mean values without four-phonon scattering and with one isotope of each element, but is held at 0.44 W/(m K).", "By the fitted force constants, the lowest optical mode at Γ is 87 cm⁻¹, with 91% of its kinetic energy on F (39% on F3 and 23% on F2); and the lowest mode of the waves that double the cell, at q = (1/2, 0, 1/2), is 39 cm⁻¹, with 55% of its kinetic energy on Au, 31% on F (10% on F3) and 14% on Cu. Under 40 cm⁻¹ the fit can be off by tens of cm⁻¹, and can hide a weak instability. A mode can be low because its atoms are heavy, so these shares needn't show which atom is held most loosely.", "At 600 K its phonons are strongly damped. Heat then also shifts their frequencies, which is left out, and can change the value by a third or more.", "A separate calculation of its harmonic spectrum, by frozen waves, found no imaginary mode at its own wavevectors.", "The remaining notes are on the crystal's structure and ground state.", "The crystal's relaxation began in space group C2/m with 11 atoms in the primitive cell, and didn't keep that symmetry.", "The magnetic order is undecided, since a start with parallel spins from this structure ends lower.", "Against the structure on which the magnetic orders were first compared, the lowest one's relaxation strains the crystal by up to 21.4% and shifts atoms by up to 1.04 Å.", "Relaxed from the crystal's structure, a start with parallel spins ends as low or lower, so the magnetic order is in doubt.", "The ground state's Fermi level lies about 0.2 eV above a gap of about 0.9 eV, with 2 electrons between them for every 22 atoms, and about 0.1 eV below a gap of about 0.5 eV, with 2 holes between them for every 22 atoms."]}, "run_times": {"this_property": ["Drawing of randomly displaced supercells: 2 s on 4 vCPUs (AMD EPYC).", "r²SCAN+rVV10 single point, 74 runs (spin-polarised): from 1.7 min (66 atoms, 3×3×3 k-mesh) to 14 min (110 atoms, 18 k-points) on 16 vCPUs (Intel Xeon), summing to 5.9 h.", "phono3py and FourPhonon, phonon Boltzmann transport with three-phonon scattering and randomly sampled four-phonon processes, after a fit of force constants to given forces (11 atoms, 891 three-phonon q-points): 11 min on 16 vCPUs (AMD EPYC).", "Together these used 97 vCPU-hours."]}}